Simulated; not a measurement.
{"property": "capture of carriers at a defect's level", "host": "4H-SiC", "formula": "SiC", "space_group": "P6_3mc", "defect": "B on a site of Si next to an interstitial O", "symbol": "B_Si–O_i", "level": "(0/-1)", "lies_on": "the hexagonal site of Si", "series": ["Capture at the levels of B_Si–O_i in 4H-SiC", "Capture at the (0/-1) level of B_Si in 4H-SiC, alone and with a neighbouring defect", "Capture at the (0/-1) level of O_i in 4H-SiC, alone and with a neighbouring defect"], "method": "Every value is calculated by DFT, and not measured, in our plane-wave PAW DFT code. Each is under its method's name: the screened hybrid HSE06; DD-r²SCAN, which is r²SCAN with a share of 1/ε∞ = 0.151 of unscreened exact exchange; the middle-range hybrid HISS; or plain r²SCAN, whose gap is too narrow. The cell has 160 sites, on r²SCAN's lattice, with a shifted 2×2×2 k-mesh and smooth cutoffs centred on 510 eV (HSE06 and HISS) and 540 eV (DD-r²SCAN and r²SCAN). Each charge's start came from a search of many sites, shapes and spins in r²SCAN and HSE06, on an earlier build. HSE06 relaxed those starts. To find two states that a downhill path joins, one charge's structure is then given the other charge and relaxed. Each method relaxed both states at those spins, and followed each along the line through the minima, with closed shells kept unpolarised. Lower electronic states were searched for at both minima's structures, and not at the other points. The points take a looser SCF tolerance than the default, which moved a test's energy by under 0.2 meV. Where the carrier leaves its orbital on the defect, the difference of the two curves is extended as a straight line. Levels have Kumagai and Oba's correction (Phys. Rev. B 89, 195205), and count from that method's own band edges. The ions beyond the cell are added, as a second vibration that a point charge displaces, to the relaxation energies, Huang–Rhys factors, light, barriers and cross-sections. Cross-sections follow Alkauskas, Yan and Van de Walle (Phys. Rev. B 90, 075202), on each method's anharmonic curves. All take HSE06's electron–phonon coupling with the bands within 26 meV of the edge, uncorrected for the cell's charge, and a point charge's Sommerfeld factor at HSE06's harmonic mean mass. That analysis is by our own code. There is no spin–orbit coupling, dispersion term, vibrational entropy or narrowing of the gap by vibrations.", "lab_check": {"result": "This kind missed most of the marks that were set before it was compared with measurements. Only its levels passed. The figures are HSE06's, mostly for Si, Ge and GaN, and no gate oxide or silicon nitride was checked.", "levels": "Passed in HSE06 and DD-r²SCAN, and missed in the other two. 55 of 57 were found, and missed by 0.13 eV on average (10% of the gap), and by up to 0.67. DD-r²SCAN's missed by 0.13, HISS's by 0.18 and r²SCAN's by 0.28. Differences within a host missed by 0.14 eV, which is 90% of their mean size, though those over 0.2 eV had the right sign in 93% of pairs. The only three in oxides (Ga₂O₃ and ZnO) were all about 0.4 eV too shallow (34 to 71% of their depth). HSE06's gaps of GaN and AlN are 8% too narrow, and the other hybrids' 5 to 16% too wide. Oxides' gaps may be further off.", "relaxation_energies": "Missed. 20 were too large by 0.17 eV on average (53% of the measured mean), as an offset and not a factor, and the other hybrids' were larger still. In GaN about 0.07 eV of that comes from how the measured ones are defined. Changes within a host were good to 28%, and those over 0.1 eV had the right sign in 96% of pairs. Ten phonon energies were 37% too low, largely as they leave out the ions beyond the cell.", "light": "Missed. All 16 energies were too low, by 0.45 eV on average (17%; DD-r²SCAN's missed by 12% and HISS's by 11%) and by up to 1.3 in ZnO, though changes over 0.2 eV within a host all had the right sign. Ten widths in GaN were within 11% on average, but their order was unreliable.", "cross_sections": "Missed badly. 30 of 44 got a value. The 16 that release under three times their relaxation energy were off by a median factor of 10, and by up to 10⁵. The other 14 were off by a median factor of about 6,000, and by up to 10¹⁰ or more, nearly all too low, as were all 7 at attractive centres.", "barriers": "Missed. The cross-sections' own had a value for only 11, which missed by 0.02 eV on average, or as much as their size. Of the 16 classical barriers on the curves, 8 were under 0.1 eV, and the rest were 0.12 to 2.3 eV. So a high barrier or a small cross-section here doesn't show that the real capture is slow."}, "known_error": "A random sample, of 69 levels of 25 defects, was repeated in HSE06 in a cell about twice as large, at one k-point. In gaps over 2 eV the levels moved by 0.3% of the gap on average, the relaxation energies by 1.5% of their mean and the barriers by 5% of theirs. In narrower gaps those were 1.3%, 7% and 27%, the last mostly in a few cases. Cross-sections typically moved under twofold, but at worst by over 10⁵ (in Ge). By the later, fuller set of those repeats, about one in nine distances between the minima, and one in seven Huang–Rhys factors, moved by 10% or more. Searching 26 crossings in all coordinates changed their barriers by about 20% of their mean, and lowered 5 by over 0.1 eV. In a small cell, VASP's HSE06 repeated 172 sums of the two relaxation energies to 0.3% of their mean in the wider gaps, and to 0.5% in the narrower. In one more it ended in another electronic state, and was 55% higher. A barrier that rests on an extended curve is rough. Searching 61 defects again, with three times the random moves, found a lower state at 7 of their 183 stable charges (4%).", "definitions": "Q is the mass-weighted distance along the straight line from the higher charge's minimum (x = 0) to the lower's (x = 1). A charge's relaxation energy is its energy at the other's structure above its own minimum. Its phonon energy is from the cell's curvature along Q about that minimum, and its Huang–Rhys factor counts the phonons in its relaxation. A barrier on the curves is the least classical energy at which the two states meet, with the carrier at its band's edge. Tunnelling or a crossing off the line can make a real activation energy far lower, and a repulsive centre's field adds to it. Marcus's is (released − λ)²/4λ, for the mean relaxation energy λ, where the two are within twofold. A capture is inverted if it releases more than the final charge's relaxation energy. Light's energies are vertical ones, between the level and that band's edge. They're given where they lie in the gap and both charges keep the carrier on the defect, and don't show that it glows. A width is at half height, for a Gaussian. It takes one vibration along the line for all those in the cell, and so is narrower than they would give wherever soft and stiff ones both take part. A cross-section is for direct capture by many phonons alone, into one final structure, and is the coefficient over √(3kT/m), with the density-of-states mass. It leaves out capture through excited or hydrogen-like states, other vibrations, Auger capture and light, so a real one can be far larger. The carrier is taken to be in its band, though many oxides trap holes by themselves. A host's atom between the sites, with an empty site beside it, has sometimes just swung aside by about 1 Å, with its bonds whole. A small v is a vacancy.", "notes_with_values_in_HSE06_unless_they_name_another_method": ["Some of these results are doubtful; see the notes after them."], "band_gap_eV": {"HSE06": 3.14, "DD-r²SCAN": 3.5, "HISS": 3.68, "r²SCAN": 2.61}, "level_above_valence_band_eV": {"HSE06": 1.02, "DD-r²SCAN": 1.31, "HISS": 1.49, "r²SCAN": 0.76}, "distance_between_the_minima_u½Å": {"HSE06": 2.85, "DD-r²SCAN": 2.88, "HISS": 2.92, "r²SCAN": 2.83}, "longest_move_of_an_atom_Å": {"HSE06": 0.51, "DD-r²SCAN": 0.52, "HISS": 0.53, "r²SCAN": 0.51}, "part_of_each_relaxation_energy_from_ions_beyond_the_cell_eV": 0.09, "states": [{"charge": 0, "net_spin_μB": 1, "structure_in_HSE06": "One O lies 0.90 Å from a 4-fold site of Si, with 1 B at 1.37 Å and 1 C at 1.43 Å. One B lies 0.51 Å from a 4-fold site of Si, with 1 O at 1.37 Å and 2 C at 1.59 Å. Those two atoms are 1.37 Å apart.", "relaxation_is_a_rough_one_from_an_extended_curve_in": "HSE06, HISS and r²SCAN", "relaxation_energy_eV": {"HSE06": 1.24, "DD-r²SCAN": 1.19, "HISS": 1.63, "r²SCAN": 1.22}, "phonon_energy_meV": {"HSE06": 43, "DD-r²SCAN": 45, "HISS": 46, "r²SCAN": 43}, "Huang_Rhys_factor": {"HSE06": 28.0, "DD-r²SCAN": 25.0, "HISS": 34.0, "r²SCAN": 27.0}}, {"charge": -1, "net_spin_μB": 0, "structure_in_HSE06": "One O lies between the sites, with 1 C at 1.40 Å and 1 B at 1.43 Å. One B lies 0.38 Å from a 4-fold site of Si, with 1 O at 1.43 Å and 3 C at 1.73 to 1.74 Å. Those two atoms are 1.43 Å apart.", "relaxation_energy_eV": {"HSE06": 1.48, "DD-r²SCAN": 1.44, "HISS": 1.53, "r²SCAN": 1.36}, "phonon_energy_meV": {"HSE06": 66, "DD-r²SCAN": 65, "HISS": 67, "r²SCAN": 63}, "Huang_Rhys_factor": {"HSE06": 22.0, "DD-r²SCAN": 22.0, "HISS": 22.0, "r²SCAN": 21.0}}], "electron_capture": {"reaction": "B_Si–O_i(0) + e⁻ → B_Si–O_i(-1)", "centre": "neutral", "energy_released_eV": {"HSE06": 2.12, "DD-r²SCAN": 2.19, "HISS": 2.2, "r²SCAN": 1.85}, "Marcus's_barrier_eV": {"HSE06": 0.11, "DD-r²SCAN": 0.15, "HISS": 0.06, "r²SCAN": 0.06}, "emitted_light_eV": {"HSE06": 0.65, "DD-r²SCAN": 0.75, "HISS": 0.66, "r²SCAN": 0.49}, "its_width_at_0_K_eV": {"HSE06": 0.41, "DD-r²SCAN": 0.41, "HISS": 0.41}, "absorbed_light_that_frees_the_carrier_eV": {"DD-r²SCAN": 3.39}, "direct_multiphonon_cross_section_at_300_K_cm²": {"HSE06": 3.1e-17, "DD-r²SCAN": 6.7e-18, "HISS": 2.1e-17, "r²SCAN": 1.3e-16}, "its_range_among_the_hybrids_in_decades": 0.7, "in_HSE06": {"coupling_eV_per_u½Å": 0.097, "coupling_taken_at": "B_Si–O_i(0)", "Sommerfeld_factor_at_300_K": 1.0, "coefficient_at_300_K_cm³_per_s": 6.1e-10, "cross_section_cm²": {"150 K": 2.3e-17, "450 K": 5.1e-17}, "its_activation_energy_near_300_K_eV": 0.02}}, "hole_capture": {"reaction": "B_Si–O_i(-1) + h⁺ → B_Si–O_i(0)", "centre": "attractive", "energy_released_eV": {"HSE06": 1.02, "DD-r²SCAN": 1.31, "HISS": 1.49, "r²SCAN": 0.76}, "barrier_rests_on_an_extended_curve_in": "HSE06, DD-r²SCAN, HISS and r²SCAN", "barrier_on_the_curves_eV": {"HSE06": 0.02, "DD-r²SCAN": 0.0, "HISS": 0.01, "r²SCAN": 0.08}, "Marcus's_barrier_eV": {"HSE06": 0.02, "DD-r²SCAN": 0.0, "HISS": 0.0, "r²SCAN": 0.05}, "emitted_light_eV": {"DD-r²SCAN": 0.12}, "absorbed_light_that_frees_the_carrier_eV": {"HSE06": 2.5, "DD-r²SCAN": 2.75, "HISS": 3.02, "r²SCAN": 2.12}, "doubts_on_the_cross_section": "The coupling along the line is very weak, as it is where symmetry forbids it, so other vibrations, or a band just past the edge, may carry the capture. An attractive centre often captures much faster through its hydrogen-like states.", "direct_multiphonon_cross_section_at_300_K_cm²": {"HSE06": 2.5e-15, "DD-r²SCAN": 4.2e-15, "HISS": 3.4e-15, "r²SCAN": 3.3e-16}, "its_range_among_the_hybrids_in_decades": 0.2, "in_HSE06": {"coupling_eV_per_u½Å": 0.0036, "coupling_taken_at": "B_Si–O_i(0)", "Sommerfeld_factor_at_300_K": 13.0, "coefficient_at_300_K_cm³_per_s": 2.3e-08, "cross_section_cm²": {"150 K": 5.2e-15, "450 K": 1.6e-15}, "its_activation_energy_near_300_K_eV": -0.03}}, "agreement_between_methods": {"the_level_lies": {"in the gap's lower half": "HSE06, DD-r²SCAN, HISS and r²SCAN"}, "the_lower_barrier_on_the_curves_is": {"the hole's": "HSE06, DD-r²SCAN, HISS and r²SCAN"}, "the_electron's_capture_is": {"inverted": "HSE06, DD-r²SCAN, HISS and r²SCAN"}, "the_hole's_capture_is": {"not inverted": "HSE06, HISS and r²SCAN", "inverted": "DD-r²SCAN"}, "range_of_λ_among_the_hybrids_as_percent_of_its_mean": 18}, "atoms_in_HSE06": {"orbital_that_takes_the_carrier": "By Löwdin's projections at x = 0.4 and one k-point, which can make like atoms differ, it has 50% on C4 (mostly p), 10% on B1 (mostly p) and 8% on O1 (mostly p), and 4% on the half of the atoms that is furthest from the defect.", "bonds_and_near_distances_that_change_most_Å_from_0_to_-1": ["C4–B1 2.581 → 1.744", "Si2–O1 2.526 → 2.211", "C3–B1 1.591 → 1.727", "C2–B1 1.591 → 1.726", "Si2–C5 1.903 → 1.990", "C4–Si2 1.854 → 1.934"], "columns": "atom | place at x = 0, in Å from the defect's middle | move to x = 1, in Å | moments at x = 0 and 1, in μB | Bader charges likewise", "nearest_atoms": ["O1 | 0.56 0.33 0.24 | 0.18 0.09 0.05 | 0.07 0.00 | -1.41 -1.43", "B1 | -0.56 -0.33 -0.24 | 0.05 0.03 0.51 | 0.03 0.00 | 2.09 1.92", "C1 | 1.56 0.89 -0.61 | 0.06 0.04 -0.05 | 0.02 0.00 | -1.60 -1.59", "C2 | -1.77 0.65 -0.57 | 0.05 0.02 0.09 | 0.01 0.00 | -2.77 -2.72", "C3 | -0.31 -1.86 -0.56 | 0.04 0.03 0.08 | 0.01 0.00 | -2.77 -2.72", "C4 | -0.26 -0.16 2.32 | -0.15 -0.09 -0.31 | 0.53 0.00 | -2.23 -2.67", "Si1 | 1.41 2.62 0.07 | 0.02 0.02 -0.03 | 0.00 0.00 | 2.87 2.87", "Si2 | 1.33 0.76 2.60 | -0.11 -0.06 -0.17 | 0.03 0.00 | 2.88 2.82", "Si3 | 1.35 0.77 -2.48 | 0.01 0.00 -0.01 | 0.01 0.00 | 2.86 2.88", "C5 | 1.34 0.77 4.50 | -0.04 -0.02 -0.09 | 0.01 0.00 | -2.85 -2.82", "C6 | -1.77 0.77 4.53 | -0.01 -0.01 -0.01 | 0.04 0.00 | -2.85 -2.88", "C7 | -0.21 -1.93 4.53 | -0.01 0.00 -0.01 | 0.04 0.00 | -2.85 -2.87"]}, "curves_in_HSE06": {"columns": "x | Q in u½Å | the cell's energy in eV above its own minimum, of B_Si–O_i(0) | of B_Si–O_i(-1). Brackets mark a point that the curve leaves out, as one charge's electrons are changing their state there or before it, and a dash one that wasn't obtained.", "points": ["-1.05 | -3.00 | 2.600 | (4.836)", "-0.79 | -2.25 | 1.409 | 3.606", "-0.54 | -1.53 | 0.621 | 2.674", "-0.30 | -0.86 | 0.183 | 2.015", "0.00 | 0.00 | 0.000 | 1.388", "0.20 | 0.57 | 0.064 | 1.040", "0.40 | 1.14 | 0.232 | 0.709", "0.60 | 1.71 | 0.473 | 0.391", "0.80 | 2.28 | 0.762 | 0.124", "1.00 | 2.85 | (0.930) | 0.000", "1.23 | 3.49 | (1.208) | 0.277", "1.32 | 3.76 | – | 0.635", "1.45 | 4.12 | – | 1.458", "1.56 | 4.43 | – | 2.673"]}, "host_crystal": {"primitive_cell_Å": ["3.0779 0.0000 0.0000", "-1.5390 2.6655 0.0000", "0.0000 0.0000 10.0772"], "supercell_matrix": [[0, 4, 0], [2, -1, -1], [-5, -2, 0]], "nearest_image_Å": 12.3, "means_over_directions_in_r²SCAN": {"optical_permittivity": 6.64, "static_permittivity": 10.0, "mean_longitudinal_optical_phonon_meV": 121}, "masses_of_one_band_and_valley_in_HSE06": {"electron": {"density_of_states": 0.35, "harmonic_mean": 0.34}, "hole": {"density_of_states": 1.6, "harmonic_mean": 0.68}}}, "notes_on_the_results": {"notes_with_values_in_HSE06_unless_they_name_another_method": ["In DD-r²SCAN the carrier changes its orbital on the defect between the minima. The curves keep to one orbital, so barriers beyond that change are less sure.", "In r²SCAN the curves leave out one or more points at or between the minima, from where the energy or slope breaks from their trend, so barriers beyond that are less sure."]}, "run_times": ["HSE06 relaxation and search for lower electronic states in our DFT code, 3 runs (161 atoms): 36 to 71 s each on one H100.", "HSE06 in our DFT code: both charges' relaxations, the points of both curves, and the searches for lower electronic states (161 atoms): 216 s on one H100.", "HSE06 relaxation of the perfect supercell, and band edges in the primitive cell, in our DFT code (160 atoms): 17 s on one H200.", "HSE06 electron–phonon couplings with the band edges in our DFT code (161 atoms): 141 s on one H100.", "DD-r²SCAN in our DFT code: both charges' relaxations, the points of both curves, and the searches for lower electronic states (161 atoms): 319 s on one H100.", "DD-r²SCAN relaxation of the perfect supercell, and band edges in the primitive cell, in our DFT code (160 atoms): 22 s on one H200.", "HISS in our DFT code: both charges' relaxations, the points of both curves, and the searches for lower electronic states (161 atoms): 335 s on one H100.", "HISS relaxation of the perfect supercell, and band edges in the primitive cell, in our DFT code (160 atoms): 24 s on one H200.", "r²SCAN in our DFT code: both charges' relaxations, the points of both curves, and the searches for lower electronic states (161 atoms): 1,545 s on 32 vCPUs (AMD EPYC 9755).", "r²SCAN relaxation of the perfect supercell, and band edges in the primitive cell, in our DFT code (160 atoms): 27 s on 32 vCPUs (AMD EPYC)."]}